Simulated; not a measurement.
{"formula": "Ba5SnTe6", "space_group": "C2/m", "property": "effective masses", "method": {"name": "r²SCAN+rVV10 without spin–orbit coupling or phonons, as the bare bands' conductivity masses, averaged over each edge's carriers at 300 K", "program": "The DFT code and BoltzTraP2 26.3.1", "known_error": "We have no test on bands as narrow as its holes', whose masses depend strongly on the functional, and whose real carriers often hop as small polarons, while in our tests the electrons' masses of 12 semiconductors were 8% off HSE06's."}, "notes": ["A carrier's mass is the harmonic mean over directions.", "The distance to the next band is the least at one k-point, among the states within 0.1 eV of the edge.", "Spin–orbit coupling on its heavy atoms can change the masses markedly.", "Coordinates of k are in the reciprocal axes of the conventional cell.", "The remaining notes are on the crystal's structure and ground state.", "The gap in r²SCAN+rVV10 is typically 20 to 30% too narrow, by our tests.", "With spin–orbit coupling a gap in r²SCAN+rVV10 is usually too narrow, so it needn't be nearer the real one than the gap without."], "caution": "Some of these results are doubtful; see the notes after them.", "values": {"electron_mass_mₑ": 0.41, "electron_masses_by_direction_mₑ": {"at 17° from a": 0.4, "across that direction": 0.42}, "electron_density_of_states_mass_mₑ": 0.99, "effective_density_of_conduction_states_at_300_K_per_cm3": 2.5e+19, "conduction_bottom_at": "zone-boundary point k = (0.5, 0.5, −0.5)", "distance_to_the_next_conduction_band_eV": 0.39, "hole_mass_mₑ": 3.5, "hole_masses_by_direction_mₑ": {"at 3° from [10−1]": 2.0, "at 3° from [101]": 4.8, "along b": 7.0}, "hole_density_of_states_mass_mₑ": 6.9, "effective_density_of_valence_states_at_300_K_per_cm3": 4.6e+20, "valence_top_at": "zone-boundary point k = (0, 0, 0.5)", "distance_to_the_next_valence_band_eV": 0.05}, "structure": {"cell": {"a": 8.472, "b": 14.67, "c": 8.472, "beta": 109.51}, "sites": [["Ba", "2a", 0, 0, 0], ["Ba", "4g", 0, 0.3315, 0], ["Ba", "4h", 0, 0.1661, 0.5], ["Sn", "2d", 0, 0.5, 0.5], ["Te", "4i", 0.2618, 0, 0.7429], ["Te", "8j", 0.2403, 0.34, 0.7414]], "relaxed_in": "r²SCAN+rVV10", "starting_structure": "a calculated one from the Alexandria database"}, "ground_state": {"method": "r²SCAN+rVV10", "program": "dft", "energy_above_hull_meV_per_atom": 37, "magnetic_order": "none"}, "notes_on_the_results": {"notes": ["With spin–orbit coupling the valence top is at Γ, so the holes' masses may differ from these."]}, "run_times": {"this_property": ["r²SCAN+rVV10 single point with band energies, 6 runs (12 atoms, 3×3×3 k-mesh): from 11 s (bands at 32 k-points) to 32 s (bands at 320 k-points) on 16 vCPUs (AMD EPYC), summing to 2.5 min.", "BoltzTraP2, band interpolation and Boltzmann transport (12 atoms, 6 bands, 743 irreducible k-points): 18 s on 4 vCPUs (AMD EPYC).", "Together these used 41 vCPU-minutes."]}}